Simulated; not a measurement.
{"formula": "C10H15N5O4", "space_group": "P2_1", "property": "effective masses", "method": {"name": "r²SCAN+rVV10 without spin–orbit coupling or phonons, as the bare bands' conductivity masses, averaged over each edge's carriers at 300 K", "program": "The DFT code and BoltzTraP2 26.3.1"}, "notes": ["A carrier's mass is the harmonic mean over directions.", "The distance to the next band is the least at one k-point, among the states within 0.1 eV of the edge.", "A density-of-states mass gives the effective density of states at 300 K, and can lie under the conductivity mass where a band isn't parabolic.", "Values are capped at 50 mₑ. A heavier mass is only rough, and the interpolation's noise can make it far too light.", "Coordinates of k are in the reciprocal axes of the conventional cell.", "The remaining notes are on the crystal's structure and ground state.", "In a crystal of molecules, the gap in r²SCAN+rVV10 was typically 35 to 45% narrower than by G₀W₀ in our tests."], "values": {"electron_mass_mₑ": 3.0, "electron_masses_by_direction_mₑ": {"along a": 1.9, "along b": 2.2, "normal to the ab plane": "over 50"}, "electron_density_of_states_mass_mₑ": 2.9, "effective_density_of_conduction_states_at_300_K_per_cm3": 1.3e+20, "conduction_bottom_at": "Γ", "distance_to_the_next_conduction_band_eV": 0.2, "hole_mass_mₑ": 5.7, "hole_masses_by_direction_mₑ": {"along a": 3.6, "along b": 4.1, "normal to the ab plane": "over 50"}, "hole_density_of_states_mass_mₑ": 4.4, "effective_density_of_valence_states_at_300_K_per_cm3": 2.4e+20, "valence_top_at": "zone-boundary point k = (0.5, 0, −0.5)", "distance_to_the_next_valence_band_eV": 0.05}, "structure": {"cell": {"a": 4.603, "b": 7.717, "c": 15.845, "beta": 97.08}, "sites": [["C", "2a", 0.0157, 0, 0.1476], ["C", "2a", 0.0587, 0.1616, 0.3548], ["C", "2a", 0.0557, 0.3887, 0.6695], ["C", "2a", 0.0773, 0.4063, 0.1556], ["C", "2a", 0.137, 0.1144, 0.0825], ["C", "2a", 0.1906, 0.4538, 0.6022], ["C", "2a", 0.2449, 0.0182, 0.2257], ["C", "2a", 0.2575, 0.1301, 0.6608], ["C", "2a", 0.2809, 0.2597, 0.1385], ["C", "2a", 0.374, 0.3383, 0.5641], ["H", "2a", 0.0183, 0.3665, 0.8737], ["H", "2a", 0.0282, 0.9568, 0.9054], ["H", "2a", 0.0336, 0.6635, 0.9661], ["H", "2a", 0.0947, 0.8586, 0.8081], ["H", "2a", 0.1635, 0.2848, 0.347], ["H", "2a", 0.1186, 0.6116, 0.2334], ["H", "2a", 0.1935, 0.5506, 0.8378], ["H", "2a", 0.2906, -0.0026, 0.6828], ["H", "2a", 0.3461, 0.7861, 0.5222], ["H", "2a", 0.4013, 0.9105, 0.2327], ["H", "2a", 0.4074, 0.084, -0.0049], ["H", "2a", 0.4327, 0.6442, 0.1317], ["H", "2a", 0.4686, 0.3136, 0.1112], ["H", "2a", 0.4582, 0.81, 0.0735], ["H", "2a", 0.5104, 0.4967, 0.4709], ["O", "2a", 0.2463, 0.5364, 0.2021], ["O", "2a", 0.349, 0.0179, 0.0445], ["O", "2a", 0.3978, 0.1743, 0.2169], ["O", "2a", 0.4641, 0.1934, 0.9137], ["N", "2a", 0.0807, 0.2276, 0.7017], ["N", "2a", 0.1036, 0.0233, 0.3038], ["N", "2a", 0.1154, 0.6249, 0.5877], ["N", "2a", 0.4021, 0.1761, 0.5969], ["N", "2a", 0.4799, 0.8771, 0.5003]], "relaxed_in": "r²SCAN+rVV10", "starting_structure": "a measured one from the Crystallography Open Database"}, "ground_state": {"method": "r²SCAN+rVV10", "program": "dft", "energy_above_hull_meV_per_atom": 190, "magnetic_order": "none"}, "notes_on_the_results": {"notes": ["Electrons, whose edge lies at Γ: 1.85 mₑ along a, 2.19 along b and 1500 normal to the ab plane, with a harmonic mean of 3.00. Their density-of-states mass, with all bands and valleys, is 2.94 mₑ. At the edge's own wavevector, the next band lies 0.31 eV higher. Among the states within 0.1 eV of the edge, that vertical distance falls to about 0.20 eV.", "Holes, whose edge lies at the zone-boundary point k = (0.5, 0, −0.5): 3.59 mₑ along a, 4.08 along b and 5700 normal to the ab plane, with a harmonic mean of 5.73. Their density-of-states mass, with all bands and valleys, is 4.45 mₑ. At the edge's own wavevector, the next band lies 0.19 eV lower. Among the states within 0.1 eV of the edge, that vertical distance falls to about 0.05 eV."], "on_the_method": {"known_error": "We have no test on crystals of molecules or on bands as narrow as its electrons' and holes', whose masses depend strongly on the functional, and whose real carriers often hop as small polarons."}}, "run_times": {"this_property": ["r²SCAN+rVV10 single point with band energies, 6 runs (68 atoms, 16 k-points): from 7 s (bands at 2 k-points) to 2.2 min (bands at 320 k-points) on 16 vCPUs, summing to 6.4 min.", "BoltzTraP2, band interpolation and Boltzmann transport (68 atoms, 4 bands, 279 irreducible k-points): 3 s on 4 vCPUs (Intel Xeon).", "Together these used 1.7 vCPU-hours."]}}